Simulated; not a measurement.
{"material": "amorphous Ti₆₂Ta₃₈ oxide", "family": "optical oxide films and glasses", "design": {"base": "Ta", "second": "Ti", "second_percent": 62, "third": null, "third_percent": 0, "fourth": null, "fourth_percent": 0}, "nominal_atomic_percent": {"O": 68.65, "Ta": 11.91, "Ti": 19.44}, "method": "One cell of this glass, which learned potentials quenched from the melt and DFT then relaxed. One cell's values scatter about the glass's. Springs kept the hot anions from pairing. So fast a quench leaves more disorder than a real glass has, and the composition may really crystallise or unmix. VASP then calculated the cells in r²SCAN+rVV10 at one k-point, without spin. A cell counts as relaxed if no force is over 0.15 eV/Å. A learned potential proposes how the ions follow a strain or a field, and directions in which it slides are pinned. That can leave one cell's modulus a fifth too high. The moduli are Voigt's averages, an upper bound. Neighbours are counted within 1.32 times the cation's usual distance to its three nearest anions, and their means are over the cations. The mean bond length averages each kind of bond's median. The formation energy is from the elements' crystals and molecules, whose runs had their own cutoff and k-meshes, with no correction. The electrons' responses are plain r²SCAN's. The spectrum is of independent electrons on a finer mesh, with the empty bands raised by HSE06's shift. Tauc's line is fitted where α is 30,000 to 200,000 per cm, and no gap is given where it ends well below the cells' lowest transitions. The index is at 633 nm, from ε∞ in a finite field, with that spectrum's dispersion.", "check_against_measurements": {"summary": "Against measurements on dense films and bulk glasses of oxides and oxynitrides, this method's mean error, and its root-mean-square error in a change, were: density 1% low and 5% (45 cases); Young's modulus 18% low and 21% (29 cases); index 1% high and 3% (34 cases); dielectric constant κ 3% low and 37% (76 cases); Tauc gap 13% low and 23% (31 cases, and 1 with no value). Over amorphous materials of all sorts, they were 1% high and 2% for 50 bond lengths, and 1% high and 13% for 53 coordination numbers. No formation energy or thermal conductivity was compared.", "properties": {"density": {"bar": "met", "least_change_taken_as_resolved": "12%"}, "Young's modulus": {"bar": "missed, with an error in a change of 21% (23% among films), against a bar of 11% and 64% for predicting no change", "least_change_taken_as_resolved": "26%"}, "refractive index": {"bar": "missed, with an error in a change of 4.1% among films, against a bar of 3.5% and 19% for predicting no change", "least_change_taken_as_resolved": "7%"}, "dielectric constant κ": {"bar": "missed, with an error in a change of 37% (45% among films), against a bar of 15% and 90% for predicting no change", "least_change_taken_as_resolved": "57%"}, "Tauc gap": {"bar": "missed, with an error in a change of 23%, against a bar of 9% and 39% for predicting no change", "least_change_taken_as_resolved": "26%"}, "mean bond length": {"bar": "missed, with an error in a change of 2.7% among films, against a bar of 2% and 22% for predicting no change", "least_change_taken_as_resolved": "4%"}, "mean coordination number": {"bar": "missed, with an error in a change of 13% (15% among films), against a bar of 10% and 69% for predicting no change", "least_change_taken_as_resolved": "17%"}}}, "atoms_in_the_cell": {"O": 68, "Ta": 12, "Ti": 19}, "density_g_per_cm3": 5.848, "youngs_modulus_gpa": 130.801, "mean_coordination": 5.774, "mean_bond_length_angstrom": 1.967, "formation_energy_ev_per_atom": -3.183, "static_dielectric_constant": 28.517, "refractive_index": 2.34, "tauc_gap_ev": 4.019, "bulk_modulus_gpa": 104.552, "shear_modulus_gpa": 50.64, "electronic_dielectric_constant": 5.183, "hse06_gap_between_levels_at_gamma_ev": 4.114, "failures": [], "structure_from_the_learned_potential": {"cubic_cell_side_angstrom": 10.583, "positions_angstrom": {"O": [[4.006, 4.525, 3.454], [3.72, 3.654, 8.852], [4.475, 10.034, 9.336], [0.072, 2.228, 6.4], [3.095, 6.479, 4.941], [8.382, 6.486, 6.729], [2.616, 10.202, 0.351], [5.123, 7.061, 2.692], [0.827, 4.965, 5.5], [8.189, 0.917, 5.4], [1.83, 0.249, 8.359], [5.606, 1.606, 9.809], [9.541, 6.421, 4.263], [2.775, 1.893, 10.075], [7.258, 10.041, 9.037], [9.481, 0.816, 8.239], [4.824, 6.096, 9.236], [5.236, 9.757, 4.106], [3.068, 8.619, 7.35], [8.503, 8.817, 5.708], [1.086, 0.653, 2.951], [2.878, 9.794, 4.606], [8.117, 1.435, 0.123], [4.6, 1.748, 4.341], [0.19, 0.123, 0.212], [0.393, 7.369, 7.366], [0.027, 2.426, 1.056], [3.253, 5.25, 0.708], [5.513, 10.122, 1.398], [6.126, 4.862, 0.966], [1.523, 7.93, 9.689], [1.041, 5.481, 10.28], [3.289, 1.012, 2.111], [7.68, 3.887, 9.615], [4.477, 4.658, 5.899], [2.29, 2.916, 4.086], [10.168, 5.218, 8.27], [0.906, 7.991, 5.109], [7.89, 6.716, 1.934], [0.024, 10.538, 4.981], [2.742, 5.933, 7.513], [5.753, 9.996, 6.56], [10.405, 7.321, 0.798], [6.208, 7.792, 0.244], [9.46, 8.684, 9.088], [10.001, 9.0, 3.14], [4.354, 1.318, 7.33], [8.443, 6.476, 9.474], [9.321, 4.589, 2.393], [5.061, 2.457, 1.367], [1.317, 5.702, 2.633], [10.332, 2.996, 3.921], [6.272, 4.881, 7.574], [1.145, 3.183, 8.76], [7.537, 3.063, 2.008], [2.32, 3.473, 6.671], [8.881, 0.885, 2.844], [2.284, 3.121, 1.486], [6.633, 5.092, 3.958], [6.53, 7.803, 8.072], [8.879, 3.691, 6.962], [7.581, 9.027, 3.179], [3.504, 7.661, 0.582], [1.835, 8.273, 2.323], [5.768, 7.277, 5.419], [8.351, 9.207, 0.607], [7.026, 1.795, 7.642], [2.407, 1.112, 6.003]], "Ta": [[4.944, 6.39, 0.449], [4.344, 0.649, 0.505], [6.798, 2.8, 0.25], [1.827, 6.755, 1.057], [1.277, 9.289, 3.746], [0.955, 1.647, 4.791], [4.251, 0.32, 5.415], [10.428, 6.912, 9.247], [9.188, 10.575, 9.896], [8.012, 5.045, 8.036], [2.674, 9.376, 9.123], [2.636, 2.019, 7.959]], "Ti": [[4.352, 5.001, 7.789], [1.513, 1.189, 1.159], [8.772, 10.273, 4.136], [10.581, 5.055, 3.688], [9.018, 8.094, 1.86], [2.822, 4.547, 5.093], [7.477, 8.197, 9.582], [3.804, 2.77, 2.79], [6.761, 8.342, 6.398], [9.394, 2.576, 2.308], [9.681, 7.396, 5.818], [8.688, 1.763, 6.884], [2.217, 7.296, 6.448], [7.449, 5.03, 2.374], [2.291, 3.858, 10.389], [5.84, 8.881, 2.734], [5.069, 6.001, 4.264], [0.424, 3.965, 7.165], [5.964, 0.497, 8.217]]}}, "structure_relaxed_by_dft": {"cubic_cell_side_angstrom": 10.578, "positions_angstrom": {"O": [[3.983, 4.542, 3.45], [3.676, 3.655, 8.879], [4.523, 10.046, 9.381], [0.081, 2.194, 6.407], [3.099, 6.482, 4.941], [8.437, 6.411, 6.706], [2.628, 10.209, 0.392], [5.053, 7.081, 2.627], [0.814, 4.973, 5.513], [8.201, 0.886, 5.403], [1.916, 0.169, 8.407], [5.614, 1.642, 9.812], [9.529, 6.45, 4.224], [2.768, 1.887, 10.105], [7.257, 10.049, 9.01], [9.491, 0.774, 8.24], [4.847, 6.044, 9.228], [5.246, 9.76, 4.133], [3.103, 8.546, 7.422], [8.483, 8.791, 5.697], [1.11, 0.646, 2.975], [2.893, 9.76, 4.631], [8.13, 1.442, 0.136], [4.594, 1.766, 4.356], [0.189, 0.111, 0.246], [0.399, 7.346, 7.372], [0.064, 2.44, 1.06], [3.245, 5.333, 0.737], [5.524, 10.13, 1.431], [6.133, 4.865, 0.94], [1.433, 7.94, 9.74], [1.052, 5.465, 10.252], [3.287, 1.033, 2.125], [7.71, 3.871, 9.61], [4.475, 4.645, 5.887], [2.295, 2.919, 4.104], [10.162, 5.184, 8.286], [0.921, 7.96, 5.097], [7.818, 6.745, 1.952], [0.052, 10.499, 4.986], [2.738, 5.884, 7.48], [5.717, 10.028, 6.581], [10.346, 7.265, 0.789], [6.192, 7.813, 0.186], [9.421, 8.655, 9.073], [10.02, 8.988, 3.112], [4.349, 1.363, 7.352], [8.4, 6.449, 9.451], [9.307, 4.606, 2.381], [5.066, 2.465, 1.381], [1.28, 5.727, 2.593], [10.335, 3.013, 3.916], [6.264, 4.829, 7.551], [1.137, 3.157, 8.77], [7.532, 3.064, 2.032], [2.306, 3.447, 6.684], [8.924, 0.904, 2.854], [2.317, 3.17, 1.496], [6.593, 5.116, 3.943], [6.559, 7.786, 7.982], [8.902, 3.658, 6.95], [7.591, 9.062, 3.178], [3.494, 7.739, 0.337], [1.885, 8.276, 2.287], [5.755, 7.313, 5.346], [8.338, 9.192, 0.596], [7.037, 1.812, 7.625], [2.395, 1.093, 6.012]], "Ta": [[4.951, 6.411, 0.445], [4.365, 0.669, 0.521], [6.792, 2.829, 0.276], [1.825, 6.811, 0.998], [1.296, 9.267, 3.752], [0.94, 1.649, 4.773], [4.234, 0.348, 5.435], [10.373, 6.888, 9.245], [9.168, 10.574, 9.923], [8.006, 5.003, 8.021], [2.758, 9.276, 9.225], [2.597, 1.964, 7.987]], "Ti": [[4.355, 4.965, 7.787], [1.524, 1.182, 1.157], [8.797, 10.261, 4.133], [10.578, 5.079, 3.666], [8.998, 8.086, 1.856], [2.806, 4.54, 5.129], [7.463, 8.192, 9.515], [3.781, 2.793, 2.791], [6.714, 8.411, 6.333], [9.395, 2.591, 2.293], [9.675, 7.371, 5.811], [8.705, 1.732, 6.893], [2.207, 7.291, 6.471], [7.437, 5.044, 2.386], [2.275, 3.876, 10.381], [5.841, 8.888, 2.76], [5.006, 6.023, 4.238], [0.413, 3.95, 7.159], [5.957, 0.543, 8.23]]}}, "run_times": ["melt and quench on the learned potential PET-MAD-S 1.6 (99 atoms): 8,583 s on 4 vCPUs (AMD EPYC).", "r²SCAN+rVV10 relaxation in VASP, 6 runs (99 to 102 atoms): 560 to 1,767 s each on 16 vCPUs (AMD EPYC).", "r²SCAN response to a field in VASP, 4 runs (99 to 102 atoms): 986 to 2,922 s each on 16 vCPUs (AMD EPYC, Intel Xeon).", "r²SCAN+rVV10 force constants in VASP, 4 runs (99 to 102 atoms): 623 to 1,098 s each on 16 vCPUs (AMD EPYC).", "r²SCAN+rVV10 elastic constants in VASP, 6 runs (99 to 102 atoms): 1,019 to 1,779 s each on 16 vCPUs (AMD EPYC, Intel Xeon).", "HSE06 levels in VASP, 4 runs (99 to 102 atoms): 227 to 350 s each on 16 vCPUs (AMD EPYC, Intel Xeon).", "r²SCAN optical spectrum in VASP, 4 runs (99 to 102 atoms): 631 to 939 s each on 16 vCPUs (AMD EPYC).", "melt and quench on the learned potential PET-MAD-S 1.6 (with VASP's single points, to correct its pressure), 5 runs (99 to 102 atoms): 3,516 to 11,050 s each on 4 vCPUs (AMD EPYC, Intel Xeon)."]}